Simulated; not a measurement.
{"formula": "Y6FeSi2S14", "space_group": "P3", "property": "surface energy and band edges", "of": {"face": "(0 0 0 1)", "terminations": ["S (out of 4 S), with 3 Y at 1.25 Å beneath it as cut", "Si, with 3 S (out of 4 S) at 0.84 Å and 3 S at 2.23 Å beneath it as cut"]}, "method": {"name": "r²SCAN on a slab", "program": "dft"}, "notes": ["The cut isn't flat, but goes round some atoms.", "The cut breaks 10.8 Y–S (2.84 to 3.25 Å) and 2.4 Si–S (2.10 Å) bonds per nm², for the two new faces together.", "The slab's two sides differ, so its energy and stress are their means, and any pair of numbers is in the order of the terminations.", "The slab is bare and stoichiometric. A learned potential (PET-OMat) chose its cut.", "The remaining notes are on the crystal's structure and ground state.", "r²SCAN can choose the wrong magnetic order, or give one to a crystal that really has none."], "caution": "Some of these results are doubtful; see the notes after them.", "values": {"mean_surface_energy_J_per_m2": null, "ionisation_energy_eV": null, "electron_affinity_eV": null}, "structure": {"cell": {"a": 9.82, "c": 5.695}, "sites": [["Y", "3d", 0.1311, 0.358, 0], ["Y", "3d", 0.356, 0.2253, 0.4982], ["Fe", "1a", 0, 0, 0.7859], ["Si", "1b", "1/3", "2/3", 0.4159], ["Si", "1c", "2/3", "1/3", 0.9094], ["S", "1b", "1/3", "2/3", 0.7841], ["S", "1c", "2/3", "1/3", 0.278], ["S", "3d", 0.0927, 0.2463, 0.5449], ["S", "3d", 0.1057, 0.5832, 0.2678], ["S", "3d", 0.2478, 0.1568, 0.0244], ["S", "3d", 0.5233, 0.1057, 0.7617]], "relaxed_in": "r²SCAN", "starting_structure": "a calculated one from the Materials Project", "slab": {"atoms": 138, "thickness_A": 17.1, "surface_cell": {"a": 9.86, "b": 16.95, "gamma": 90.2}}}, "ground_state": {"method": "r²SCAN", "program": "dft", "energy_above_hull_meV_per_atom": 0, "magnetic_order": "antiferromagnetic", "kind_of_order_is_decided_in_this_method": false}, "notes_on_the_results": {"notes": ["As cut, the slab has an electric field inside, from a polar cut or from charge that passes between its sides, and it wasn't relaxed. Another termination of this face needn't have one. Such a field tilts a slab's levels, and makes its energy depend on its thickness. So its figures are unreliable, and none is given as a value.", "The remaining notes are on the crystal's structure and ground state.", "The magnetic order is undecided, since the lowest states are too close to rank with confidence.", "A distortion to a lower symmetry strains the crystal by up to 0.4% and shifts atoms by up to 0.04 Å, which is averaged out in the structure that is given.", "Without a U, the gap in r²SCAN of a compound with moments on an open d shell can be several times too narrow."], "on_the_method": {"known_error": "None applies, since it gives no value."}}, "run_times": {"this_property": ["The learned potential PET-OMat, first guess at the structure, which DFT may not use (46 atoms): 9 s on 4 vCPUs (AMD EPYC).", "The learned potential PET-OMat, screening and relaxations of candidate slabs, 7 runs: from 14 s (at most 96 atoms) to 4.8 min (at most 200 atoms, 1 face) on 16 vCPUs, summing to 17 min.", "r²SCAN single point, 24 runs (spin-polarised): from 61 s (46 atoms, 40 k-points) to 27 min (138 atoms, 9 k-points, cell with vacuum) on 16 vCPUs, summing to 4.4 h.", "r²SCAN single point, 11 runs (spin-polarised, cell with vacuum): from 18 min (138 atoms, 24 k-points) to 64 min (276 atoms, 12 k-points) on 32 vCPUs (Intel Xeon), summing to 6.1 h.", "r²SCAN relaxation in a fixed cell, 4 runs (4 k-points, spin-polarised, cell with vacuum): from 4.6 min (92 atoms, 7 steps) to 12 min (138 atoms, 6 steps) on 16 vCPUs (Intel Xeon), summing to 29 min.", "r²SCAN single point with band energies, 4 runs (spin-polarised): from 78 s (46 atoms, 12 k-points, bands at 1 k-point) to 21 min (138 atoms, 9 k-points, bands at 14 k-points, cell with vacuum) on 16 vCPUs (Intel Xeon), summing to 42 min.", "HSE06 single point with band energies (46 atoms, 8 k-points, bands at 1 k-point, spin-polarised): 2.5 min on 32 vCPUs (Intel Xeon).", "HSE06 single point (92 atoms, 4 k-points, spin-polarised, cell with vacuum): 27 min on 16 vCPUs (Intel Xeon).", "HSE06 single point (92 atoms, 4 k-points, spin-polarised, cell with vacuum): 9.6 min on 32 vCPUs (Intel Xeon).", "Together these used 302 vCPU-hours.", "These runs were for 10 cuts of its faces together."]}}